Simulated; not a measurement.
{"formula": "FePdBr4", "space_group": "I-4", "property": "effective masses", "method": {"name": "r²SCAN+U+rVV10 without spin–orbit coupling or phonons, as the bare bands' conductivity masses, averaged over each edge's carriers at 300 K", "program": "The DFT code and BoltzTraP2 26.3.1"}, "notes": ["A carrier's mass is the harmonic mean over directions.", "The distance to the next band is the least at one k-point, among the states within 0.1 eV of the edge.", "Spin–orbit coupling splits a degenerate valence top, and can make the holes' density-of-states mass lighter.", "The moments are held in their order, which a real crystal may have lost at 300 K. Another order, even of nearly the same energy, can halve or double a heavy mass.", "These masses can depend strongly on the U, and with the same U two codes differed by a quarter in one of our tests. Real carriers in such a crystal may hop as small polarons, which are left out.", "The remaining notes are on the crystal's structure and ground state.", "In our tests on five chlorides and bromides, the gap in r²SCAN with a U was up to 1.5 eV too narrow.", "r²SCAN+U+rVV10 can choose the wrong magnetic order, or give one to a crystal that really has none."], "caution": "Some of these results are doubtful; see the notes after them.", "structure": {"cell": {"a": 7.014, "c": 6.852}, "sites": [["Fe", "2a", 0, 0, 0], ["Pd", "2c", 0, 0.5, 0.25], ["Br", "8g", 0.1743, 0.1962, 0.2428]], "relaxed_in": "r²SCAN+U+rVV10 (U = 2.5 eV on Fe)", "starting_structure": "a calculated one from the Alexandria database"}, "values": {"electron_mass_mₑ": 2.3, "electron_masses_by_direction_mₑ": {"in the ab plane": 1.7, "along c": 9.4}, "electron_density_of_states_mass_mₑ": 4.1, "effective_density_of_conduction_states_at_300_K_per_cm3": 2.1e+20, "distance_to_the_next_conduction_band_of_its_spin_eV": 0.0, "hole_mass_mₑ": 4.3, "hole_masses_by_direction_mₑ": {"in the ab plane": 5.4, "along c": 3.0}, "hole_density_of_states_mass_mₑ": 6.5, "effective_density_of_valence_states_at_300_K_per_cm3": 4.2e+20, "distance_to_the_next_valence_band_of_its_spin_eV": 0.0}, "ground_state": {"method": "r²SCAN+U+rVV10", "program": "dft", "energy_above_hull_meV_per_atom": 92, "magnetic_order": "antiferromagnetic"}, "notes_on_the_results": {"notes": ["Two bands of one spin meet at the conduction bottom, to within 5 meV.", "Two bands of one spin meet at the valence top, to within 5 meV.", "HSE06 puts a band edge in another valley, so the masses may differ from these.", "The magnetic cell is twice as large as the crystal's primitive cell. That folds the bands, so the next band can be the same one, brought from another wavevector."], "on_the_method": {"known_error": "We have no test on magnets or on bands as narrow as its holes', whose masses depend strongly on the functional and the U, and whose real carriers often hop as small polarons."}}, "run_times": {"this_property": ["r²SCAN+U+rVV10 single point with band energies, 5 runs (12 atoms, 108 k-points, spin-polarised): from 25 s (bands at 28 k-points) to 96 s (bands at 320 k-points) on 16 vCPUs (Intel Xeon), summing to 5.5 min.", "BoltzTraP2, band interpolation and Boltzmann transport (12 atoms, 20 bands, 431 irreducible k-points): 7 s on 4 vCPUs (AMD EPYC).", "Together these used 88 vCPU-minutes."]}}